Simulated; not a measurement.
{"formula": "PtHg", "space_group": "P4/mmm", "property": "the elastic constants, and the bulk, shear and Young's moduli, in a hybrid", "method": {"name": "small strains in a hybrid, starting from the crystal as relaxed in PBE0", "program": "dft", "run_in": "PBE0", "as_run": ["The DFT code strained the relaxed crystal in PBE0. Its stresses are corrected for a coarse k-mesh by runs of r²SCAN. r²SCAN has next to no gap there, so that correction is rough. With unscreened exchange a metal's shear constants may be further off."], "in_general": "The crystal is strained slightly along each independent direction, in the hybrid that relaxed it and its own magnetic order. Each cell's atoms are relaxed on a coarse k-mesh, and r²SCAN's change of stress on a fine one corrects for that, except in a magnetic or correlated insulator, or where a strain nearly closes r²SCAN's gap. The moduli are Hill's means at 0 K. The DFT code relaxes the crystal and each strained cell's atoms, and gives the stresses. Our own scripts combine them and fit the constants.", "caveats": ["Those differ slightly, which adds to the error of any difference between the runs, and can by itself fail a check."]}, "caution": "Some of these results are doubtful; see the notes after them.", "structure": {"cell": {"a": 3.005, "c": 3.888}, "sites": [["Pt", "1a", 0, 0, 0], ["Hg", "1d", 0.5, 0.5, 0.5]], "relaxed_in": "PBE0", "starting_structure": "a measured one from the Crystallography Open Database"}, "values": {"bulk_modulus_in_GPa": 163, "shear_modulus_in_GPa": 44, "Young's_modulus_in_GPa": 122}, "notes_on_the_results": {"notes": ["The DFT code strained the relaxed crystal in PBE0. Its stresses are corrected for a coarse k-mesh by runs of r²SCAN. r²SCAN has next to no gap there, so that correction is rough. With unscreened exchange a metal's shear constants may be further off.", "Elastic constants in GPa (atoms relaxed under strains of about 2%, x along a and y in the plane of a and b): C₁₁ = 241, C₁₂ = 112, C₁₃ = 137, C₃₃ = 217, C₄₄ = 50.0, C₆₆ = 26.5.", "A polycrystal, by Hill's mean: bulk modulus 163 GPa, shear modulus 44.2 GPa, Young's modulus 122 GPa, Poisson's ratio 0.38.", "With 1,944 k-points on the coarse mesh in place of 1,372, the bulk and shear moduli are 163 and 40.3 GPa, and single strains' stiffnesses move by up to 19%.", "Held at the hybrid's lattice and not its own, and with its atoms relaxed, r²SCAN gives a bulk modulus of 166 GPa and a shear modulus of 37.6 GPa."], "on_the_method": {"caveats": ["With 1,944 k-points on the coarse mesh in place of 1,372, the bulk and shear moduli are 163 and 40.3 GPa, and single strains' stiffnesses move by up to 19%."]}}, "run_times": {"this_calculation": ["r²SCAN relaxation in a fixed cell for the elastic constants, 5 runs (2 atoms, 15,309 k-points, 1 step): 10 to 30 s each on 16 vCPUs, summing to 94 s.", "PBE0 relaxation in a fixed cell for the elastic constants, 4 runs (2 atoms, 1,372 k-points, 1 step): 37 to 90 s each on 16 vCPUs, summing to 4.8 min.", "r²SCAN single point for the elastic constants, 8 runs (2 atoms): from 5 s (1,372 k-points) to 9 s (1,944 k-points) on 4 vCPUs, summing to 54 s.", "r²SCAN single point for the elastic constants, 2 runs (2 atoms, 15,309 k-points): 12 s each on 16 vCPUs.", "r²SCAN single point for the elastic constants, 2 runs (2 atoms, 15,309 k-points): 26 to 27 s each on 4 vCPUs (Intel Xeon).", "PBE0 single point for the elastic constants, 4 runs (2 atoms, 1,944 k-points): 61 s to 2.2 min each on 16 vCPUs (AMD EPYC), summing to 7.0 min.", "Together these used 3.8 vCPU-hours."]}}